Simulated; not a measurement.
{"formula": "BiMn7O12", "space_group": "Cm", "property": "surface energy and work function", "of": {"face": "(1 1 0)", "terminations": ["2 O, with O at 0.88 Å beneath it as cut", "2 O, with O at 0.25 Å beneath it as cut"]}, "method": {"name": "r²SCAN on a slab", "program": "dft", "known_error": "In our r²SCAN tests on four faces of Fe and Ni, work functions were 0.25 to 1.0 eV too low, and Fe's mean surface energy matched measurement; other magnets' are untested."}, "notes": ["The slab was started in the crystal's magnetic order, and no other was tried at the face.", "The surface stress is rough: in our test on one face of a metal, it went from 0.8 to 1.9 N/m with the mesh and the thickness.", "The moments are sizes, for each element's outermost atoms, however deep those lie. Each is within a sphere whose radius is about 0.4 of its atom's shortest bond, so a change in that bond at the face changes the value by that alone.", "The slab's two sides differ, so its energy and stress are their means, and any pair of numbers is in the order of the terminations.", "The slab's atoms weren't shaken in DFT, so any distortion that orders the orbitals at the face may have been missed. In our tests with a U on six faces whose ions have a choice of orbitals, shaking lowered two surface energies, by 12 and 23%.", "The slab is bare and stoichiometric. A learned potential (PET-OMat) chose its cut and starting positions, from which r²SCAN relaxed it, with its middle held. A reconstruction may have been missed, and no other thickness was tried.", "The values leave out spin–orbit coupling.", "The remaining notes are on the crystal's structure and ground state.", "Without a U, r²SCAN can turn an insulating oxide or halide with moments into a metal.", "r²SCAN can give a metal moments that are too large, or that the real one lacks, and can choose the wrong order.", "r²SCAN's large moments on Mn made several metals' volumes over 5% too large in our tests."], "caution": "Some of these results are doubtful; see the notes after them.", "values": {"mean_surface_energy_J_per_m2": 1.04, "work_function_eV": [5.36, 4.84], "mean_tensile_surface_stress_averaged_over_directions_N_per_m": 2.8, "outer_atoms_move_out_from_slab_middle_A": [{"O": {"least": -0.28, "greatest": -0.16}}, {"O": -0.09}], "moment_within_spheres_of_topmost_atoms_μB": [{"Mn": 3.29}, {"Mn": 3.24}], "their_moment_within_spheres_in_the_crystal_μB": [{"Mn": 3.38}, {"Mn": 3.38}]}, "structure": {"cell": {"a": 10.558, "b": 7.449, "c": 7.464, "beta": 135.14}, "sites": [["Bi", "2a", 0.0087, 0, 0.007], ["Mn", "2a", 0.0318, 0, 0.5038], ["Mn", "2a", 0.5289, 0, 0.0038], ["Mn", "2a", 0.5355, 0, 0.5147], ["Mn", "4b", 0.2793, 0.2434, 0.0079], ["Mn", "4b", 0.285, 0.2506, 0.5063], ["O", "2a", 0.2112, 0, 0.8673], ["O", "2a", 0.2063, 0, 0.4865], ["O", "2a", 0.8547, 0, 0.5143], ["O", "2a", 0.8575, 0, 0.1345], ["O", "4b", 0.033, 0.3073, 0.1828], ["O", "4b", 0.0318, 0.3121, 0.8294], ["O", "4b", 0.2292, 0.326, 0.7039], ["O", "4b", 0.3496, 0.1782, 0.3245]], "relaxed_in": "r²SCAN", "starting_structure": "a calculated one from the Materials Project", "slab": {"atoms": 40, "thickness_A": 10.5, "surface_cell": {"a": 6.45, "b": 6.46, "gamma": 109.4}}}, "ground_state": {"method": "r²SCAN", "program": "dft", "energy_above_hull_meV_per_atom": 30, "magnetic_order": "ferromagnetic", "kind_of_order_is_decided_in_this_method": false}, "notes_on_the_results": {"notes": ["Relaxing forms new Mn–O bonds of 2.11 Å in place of severed ones.", "The cut breaks 12.7 Mn–O (1.94 to 2.03 Å) and 5.1 Bi–O (2.46 to 2.56 Å) bonds per nm², besides 7.6 Mn–O (2.75 to 2.86 Å) and 2.5 Bi–O (2.77 Å) contacts, for the two new faces together.", "In r²SCAN+U (U = 1.7 eV on Mn) the crystal is a metal. Here it's relaxed and cut without the U, which our slabs keep only for closed shells, or for magnets with a clear gap. The slab's d or f electrons may still have settled in other orbitals than the crystal's, which isn't checked directly.", "Another cut of this face gives 1.0 J/m², as the mean of its two sides.", "The remaining notes are on the crystal's structure and ground state.", "The magnetic order is undecided, since the lowest states are too close to rank with confidence."]}, "run_times": {"this_property": ["The learned potential PET-OMat, first guess at the structure, which DFT may not use (20 atoms): 14 s on 4 vCPUs (AMD EPYC).", "The learned potential PET-OMat, screening and relaxations of candidate slabs, 3 runs (at most 96 atoms): from 3.2 min (1 face) to 7.3 min (12 faces) on 16 vCPUs (AMD EPYC), summing to 16 min.", "r²SCAN relaxation in a fixed cell, 5 runs (40 atoms, 36 k-points, spin-polarised, cell with vacuum, 6 steps): 79 s to 2.9 min each on 16 vCPUs (AMD EPYC), summing to 10 min.", "r²SCAN single point, 8 runs (spin-polarised): from 86 s (40 atoms, 81 k-points, cell with vacuum) to 4.8 min (20 atoms, 1,053 k-points) on 16 vCPUs, summing to 24 min.", "Together these used 13 vCPU-hours.", "These runs were for 5 cuts of its faces together."]}}